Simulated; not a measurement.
{"formula": "GdNHBr", "space_group": "P6_3mc", "property": "orbital make-up of the electronic states", "method": {"name": "r²SCAN+rVV10, with Löwdin's projections of the states", "program": "our DFT code", "known_error": "In our tests on 61 crystals, our DFT code and VASP agreed within 0.05 eV on a centre and 1 point on a share nine times in ten, but another choice of orbitals often changes a share by 10 to 60% of itself, and typically moves a centre by 0.1 eV, or by 0.3 for an early metal's d and 0.7 for a metal's p."}, "notes": ["Our DFT code projects the states on free atoms' orbitals, made orthogonal by Löwdin's method, and our own script averages over energy, so counts and shares are approximate.", "A shell's centre is the mean energy of the middle 80% of its filled states, over all its element's atoms, and its marks are the means around their 10% and 90% points. Its count includes its share of the bonds, so a formally empty shell has one too.", "What a shell has below the lowest energy that is counted, as in the 2s bands of N, O and F, is left out, so its count can be short.", "r²SCAN puts Gd's filled 4f states about 3 eV too high, and its empty ones too low.", "Energies are from the valence-band top, and states are counted down to −12 eV. A shell may have gaps between its marks, so its centre is a mean and needn't be a level. Weight in a distant band can pull a mark far out, and the centre too.", "The shares of the highest filled and the lowest empty state are means over any states that are degenerate with them. Those within 0.3 eV can differ, since a flatter band nearby can outweigh that state.", "The rest of the states lies in shells that aren't named, such as most elements' outer s, or in no orbital, as between the atoms. Most metals' empty p shells aren't projected on, so their neighbours' counts and shares take in part of that weight.", "The d shell of Gd is wide enough to take in part of the neighbours' states, so its weight in the filled states can be too high.", "These states are calculated without spin–orbit coupling, which would split Br 4p and Gd 4f.", "The remaining notes are on the crystal's structure and ground state.", "The gap in r²SCAN+rVV10 is typically 20 to 30% too narrow, by our tests.", "r²SCAN+rVV10 can choose the wrong magnetic order, or give one to a crystal that really has none."], "caution": "The crystal's structure or ground state is in some doubt; see the notes after the results.", "values": {"filled_shells": {"Gd 5d": {"electrons_per_atom": 1.4, "centre_eV": -1.93, "lower_mark_eV": -4.3, "upper_mark_eV": -0.4}, "Gd 4f": {"electrons_per_atom": 7.1, "centre_eV": -3.11, "lower_mark_eV": -3.3, "upper_mark_eV": -2.8}, "N 2p": {"electrons_per_atom": 4.2, "centre_eV": -1.51, "lower_mark_eV": -4.3, "upper_mark_eV": -0.3}, "H 1s": {"electrons_per_atom": 0.3, "centre_eV": -3.98, "lower_mark_eV": -4.6, "upper_mark_eV": -2.3}, "Br 4p": {"electrons_per_atom": 5.4, "centre_eV": -2.47, "lower_mark_eV": -3.6, "upper_mark_eV": -1.3}}, "shares_within_0.3_eV_of_the_valence_band_top_percent": {"N 2p": 75, "Gd 5d": 12, "Br 4p": 6, "Gd 4f": 4, "the rest": 4}, "shares_within_0.3_eV_of_the_conduction_band_bottom_percent": {"Gd 4f": 92, "Gd 5d": 5, "the rest": 2}, "shares_of_the_highest_filled_state_percent": {"N 2p": 76, "Gd 5d": 9, "Br 4p": 8, "Gd 4f": 4, "the rest": 4}, "shares_of_the_lowest_empty_state_percent": {"Gd 4f": 72, "Gd 5d": 22, "N 2p": 2, "the rest": 5}}, "structure": {"cell": {"a": 3.877, "c": 10.739}, "sites": [["Gd", "2b", "1/3", "2/3", 0], ["N", "2a", 0, 0, 0.0547], ["H", "2a", 0, 0, 0.1503], ["Br", "2b", "1/3", "2/3", 0.3064]], "relaxed_in": "r²SCAN+rVV10", "starting_structure": "a calculated one, made by putting other elements into a structure from the Materials Project or the Crystallography Open Database and relaxing it with the learned potential PET-OMat"}, "ground_state": {"method": "r²SCAN+rVV10", "program": "our DFT code", "energy_above_hull_meV_per_atom": 0, "magnetic_order": "antiferromagnetic"}, "notes_on_the_results": {"notes": ["The remaining notes are on the crystal's structure and ground state.", "The crystal's strongest bonds, judged by their lengths, formed layers before its relaxation, and now form a three-dimensional network."]}, "run_times": {"this_property": ["Our DFT code, r²SCAN+rVV10 single point with density of states (32 atoms, 48 k-points, 378-point k-mesh for the density of states, spin-polarised): 3.2 min on 16 vCPUs (Intel Xeon)."]}}